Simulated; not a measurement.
{"formula": "Fe3N", "space_group": "C222_1", "property": "surface energy and work function", "of": {"face": "(1 1 0)", "termination": "Fe, with FeN at 0.11 Å beneath it as cut"}, "method": {"name": "r²SCAN on a slab", "program": "dft", "known_error": "In our r²SCAN tests on four faces of Fe and Ni, work functions were 0.25 to 1.0 eV too low, and Fe's mean surface energy matched measurement; other magnets' are untested."}, "notes": ["The slab was started in the crystal's magnetic order, and no other was tried at the face.", "The surface stress is rough: in our test on one face of a metal, it went from 0.8 to 1.9 N/m with the mesh and the thickness.", "The moments are sizes, for each element's outermost atoms, however deep those lie. Each is within a sphere whose radius is about 0.4 of its atom's shortest bond, so a change in that bond at the face changes the value by that alone.", "The cut breaks 58.9 Fe–Fe (2.66 to 2.86 Å) and 19.6 Fe–N (1.95 to 1.96 Å) bonds per nm², for the two new faces together.", "The slab is bare and stoichiometric. A learned potential (PET-OMat) chose its cut and starting positions, from which r²SCAN relaxed it. A reconstruction may have been missed, and no other thickness was tried.", "The remaining notes are on the crystal's structure and ground state.", "r²SCAN can give a metal moments that are too large, or that the real one lacks, and can choose the wrong order."], "caution": "The crystal's structure or ground state is in some doubt; see the notes after the results.", "structure": {"cell": {"a": 4.788, "b": 8.028, "c": 4.36}, "sites": [["Fe", "4a", 0.1586, 0, 0], ["Fe", "8c", 0.1557, 0.347, 0.0137], ["N", "4b", 0, 0.8214, 0.25]], "relaxed_in": "r²SCAN", "starting_structure": "a measured one from the Crystallography Open Database", "slab": {"atoms": 48, "thickness_A": 12.3, "surface_cell": {"a": 4.36, "b": 9.35, "gamma": 90.0}}}, "values": {"surface_energy_J_per_m2": 1.65, "work_function_eV": 4.1, "tensile_surface_stress_averaged_over_directions_N_per_m": -0.1, "outer_atoms_move_out_from_slab_middle_A": {"Fe": -0.32}, "moment_within_spheres_of_topmost_atoms_μB": {"Fe": 2.73}, "their_moment_within_spheres_in_the_crystal_μB": {"Fe": 2.55}}, "ground_state": {"method": "r²SCAN", "program": "dft", "energy_above_hull_meV_per_atom": 76, "magnetic_order": "antiferromagnetic"}, "notes_on_the_results": {"notes": ["The remaining notes are on the crystal's structure and ground state.", "The crystal's relaxation began in space group P6_322 with 8 atoms in the primitive cell, and didn't keep that symmetry.", "Against the structure on which the magnetic orders were first compared, the lowest one's relaxation strains the crystal by up to 2.3% and shifts atoms by up to 0.10 Å."]}, "run_times": {"this_property": ["The learned potential PET-OMat, first guess at the structure, which DFT may not use (16 atoms): 11 s on 4 vCPUs (AMD EPYC).", "The learned potential PET-OMat, screening and relaxations of candidate slabs, 4 runs (at most 96 atoms): from 41 s (1 face) to 3.5 min (13 faces) on 16 vCPUs, summing to 5.9 min.", "r²SCAN relaxation in a fixed cell, 4 runs (spin-polarised, cell with vacuum): from 2.4 min (32 atoms, 72 k-points, 6 steps) to 6.7 min (48 atoms, 40 k-points, 9 steps) on 16 vCPUs (AMD EPYC), summing to 16 min.", "r²SCAN single point, 7 runs (spin-polarised): from 44 s (16 atoms, 1,404 k-points) to 4.7 min (48 atoms, 84 k-points, cell with vacuum) on 16 vCPUs (AMD EPYC), summing to 17 min.", "Together these used 10 vCPU-hours.", "These runs were for 4 cuts of its faces together."]}}